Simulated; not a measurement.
{"series": "Zr(CH3)2Cp2* + H* → Zr(CH3)2(Cp)* + CpH* (CpH is cyclopentadiene, C5H6) (Cp is cyclopentadienyl, C5H5), on the clean faces of conductors", "what_changes": "the face", "about": "These values are gathered from the members' own records, and the series may have further members that aren't given here. A pair of members is compared in the methods that have both. The methods disagree on it if two put it in opposite orders, each by more than any stated margin, and it's otherwise too close to tell if one is within that margin. Signs are counted likewise. A percentage is null where the mean size is within the margin. Agreement between methods doesn't show that they're right.", "quantities": [{"quantity": "the reaction's energy, in eV", "methods_and_checks": ["Plane-wave PAW DFT. rev-vdW-DF2 made the structures and vibrations, from starts that learned potentials proposed, and r²SCAN+rVV10, optB88-vdW and RPBE are single points on those structures. optB88-vdW is close kin to rev-vdW-DF2, so their agreement shows little, and RPBE has no dispersion, so it binds large fragments too weakly. A star marks what is adsorbed. Each fragment is alone in its cell on a clean face, where a film that grows is crowded and rough. Energies are electronic, with no zero-point energy unless they say so. Against 9 binding energies of H, O and small molecules on Ru, Rh and Ir, derived from measurements, the mean absolute error was 0.33 eV (29% of the mean size) in rev-vdW-DF2, 0.49 (43%) in r²SCAN+rVV10, 0.33 (29%) in optB88-vdW and 0.29 (25%) in RPBE. In rev-vdW-DF2, all of them were too strong. RPBE's error is mostly that of NH₃ and two alkanes, which it binds too weakly or not at all. In rev-vdW-DF2, 7 differences between them of over 0.2 eV (0.61 on average) were 25% off, and 100% had the right sign. So rev-vdW-DF2 missed our pass mark (0.2 eV and 25%, with differences under 50% off and 85% right in sign). Trends between faces are barely tested. No measured case had a halogen, a precursor or a large ligand, or was on Mo or a compound. In all 26 whole reactions that were checked against tabulated enthalpies (of metal halides, carbonyls and RuO₄), all four methods put the way from the gaseous precursor to the film too far uphill, by a mean 1.6 to 1.9 eV a molecule (47% to 57% of the mean size). Their spread doesn't show this error, and how it's shared among the steps is unknown."], "members": [{"member": "D0₂₃-ZrAl₃(110)", "note": "Zr(CH3)2Cp2* is taken as it lands from the gas, with no full bond from its Zr to the slab. A form with one may be much lower, and may be the one in which it lands on another face.", "rev-vdW-DF2": -0.58, "r²SCAN+rVV10": -0.48, "optB88-vdW": -0.48, "RPBE": -0.11}, {"member": "ZrSi₂(021)", "note": "Zr(CH3)2Cp2* is taken as it lands from the gas, with no full bond from its Zr to the slab. A form with one may be much lower, and may be the one in which it lands on another face.", "rev-vdW-DF2": -0.26, "r²SCAN+rVV10": -0.3, "optB88-vdW": -0.15, "RPBE": 0.36}]}, {"quantity": "the barrier, as the rise from the reactants to the highest of them, the top and the products, in eV"}]}